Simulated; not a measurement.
{"step": "SiHOCH(CH2N(CH3)2)(CH3)* → SiOCH(CH2N(CH3)2)(CH3)* + H*", "face": "NiSi(010)", "about": "Part of a network of reactions for the thermal atomic layer deposition of NiSi on itself. The slab was cut from the crystal at rev-vdW-DF2's lattice (a = 5.156, b = 3.364, c = 5.600 Å), and is 6.7 Å thick, with its lowest 40% of atoms held and Ni and Si outermost. In rev-vdW-DF2 its surface energy is 16% above that of the lowest face that was tried, (111), at chemical potentials midway between those of the film's equilibria with its two neighbouring solids. In rev-vdW-DF2's tests of this slab with Cl, CO and an adatom, a finer k-mesh than the energies' moved an energy of adsorption by up to 0.01 eV (0.9%), a wider cell (where the site was the same) by 0.05 eV (3.9%), and more held layers by 0.03 eV (2.3%), where the percentages are of those energies' mean size. Large adsorbates in the wide cell also shift the top atoms sideways, by up to 0.5 Å, which those tests don't cover. ", "method": "Plane-wave PAW DFT in our DFT code. rev-vdW-DF2 made the structures and vibrations, from starts that learned potentials proposed, and r²SCAN+rVV10, optB88-vdW and RPBE are single points on those structures. optB88-vdW is close kin to rev-vdW-DF2, so their agreement shows little, and RPBE has no dispersion, so it binds large fragments too weakly. A star marks what is adsorbed. Each fragment is alone in its cell on a clean face, where a film that grows is crowded and rough. Energies are electronic, with no zero-point energy unless they say so. The slab is Ni40Si40, with its lowest 32 atoms held, in a cell of 1.16 nm² by 25 Å, with a dipole correction. Its k-mesh is 2×2 shifted for structures and 3×3 shifted for energies, which are extrapolated from a Gaussian smearing of 0.2 eV. Each energy had a search for lower electronic states. rev-vdW-DF2's also tested for a magnet, and the other methods have spin only where it found one. Wavenumbers are with the slab held still, so by the reduced mass the stretch of a bond to one of its atoms is too low, by up to about half where that atom is much the lighter. Reactants and products are each at their lowest found, and apart, from runs that aren't among those timed here. Atoms count as bonded within 1.22 times the sum of their covalent radii plus 0.1 Å, and hollows of different stacking aren't told apart.", "search": "The learned potential PET-MAD began 18 scans and 40 guesses with the bonds half made, and refined the lowest, which it also tried at 24 other places. Another learned potential climbed from 32 copies of the lowest tops. DFT tried 4 of the lowest paths, and a lower one may exist. Moves between sites and conformers are taken to be faster than the step. One calculator jumped between all these structures, which is the likely cause of any warning on its trajectory's energy.", "known_errors": ["Against 15 barriers of small molecules on Ru, Rh, Ir and NiAl, derived from measurements (three are those of functionals that match molecular beams, one of them RPBE), the mean absolute error was 0.41 eV (46% of the mean size) in rev-vdW-DF2, 0.50 (55%) in r²SCAN+rVV10, 0.35 (39%) in optB88-vdW and 0.16 (18%) in RPBE. On average rev-vdW-DF2 put the 7 from the gas 0.56 eV (77%) too low, the 5 splittings on the surface 0.29 eV (31%) too low and the 3 recombinations 0.28 eV (22%) too high. In rev-vdW-DF2, 29 differences between them of over 0.2 eV (0.87 on average) were 58% off, and 86% had the right sign. So rev-vdW-DF2 missed our pass mark (0.2 eV and 25%, with differences under 50% off and 85% right in sign). RPBE met it. Trends between faces are barely tested. No measured case had a halogen, a precursor or a large ligand, or was on Mo or a silicide.", "A random 162 steps were searched again on PET-MAD alone, about three times as hard and from another seed. In rev-vdW-DF2 its top was over 0.1 eV lower (about 14% of a typical barrier) in 24, and that much higher in 11. Only 10 of the lower ones were converged saddles that lead to the products, and those were at most 0.5 eV lower.", "As a test of the program alone, VASP made r²SCAN+rVV10 single points on the same structures for 1099 steps of smaller fragments without spin. Its barriers differed from our DFT code's by a mean 0.004 eV (0.6% of their mean size), and by at most 0.03."], "outcome": "The top is a saddle that was converged on DFT's forces, with a negative curvature along its mode. DFT relaxations from its two sides gave the structures before and after it. Those could stop at 0.05 eV/Å, so either may be a shelf and no true minimum.", "top_above_the_reactants_eV": {"rev-vdW-DF2": 0.63, "r²SCAN+rVV10": 0.71, "optB88-vdW": 0.68, "RPBE": 0.61, "range": "0.10 eV, 15% of their mean size (0.08 eV without RPBE)"}, "reaction_energy_eV": {"rev-vdW-DF2": -0.27, "r²SCAN+rVV10": -0.28, "optB88-vdW": -0.2, "RPBE": -0.42, "range": "0.22 eV, 75% of their mean size (0.08 eV without RPBE)", "signs": "agree"}, "rates": {"about": "By transition-state theory, at kT/h over the highest in free energy of the top and the two sides, with no tunnelling, diffusion or count of equivalent paths. Where two fragments meet, a constant is per site, and is to be multiplied by both coverages. The adsorbate's atoms vibrate harmonically on a rigid slab, with imaginary modes and those under 50 cm⁻¹ raised to that, which understates the entropy of what is loosely bound.", "°C": [200, 300, 400], "forward": {"rev-vdW-DF2_zero_point_change_to_the_top_eV": -0.06, "rev-vdW-DF2_prefactor_over_the_top_at_300_°C_per_s": "1.3e+13", "log10_rate_constant_per_s": {"rev-vdW-DF2": [6.9, 8.1, 8.9], "r²SCAN+rVV10": [6.1, 7.4, 8.3], "optB88-vdW": [6.4, 7.6, 8.5], "RPBE": [7.1, 8.2, 9.0], "range": [1.0, 0.8, 0.7], "range_without_RPBE": [0.8, 0.7, 0.6]}}, "backward": {"rev-vdW-DF2_zero_point_change_to_the_top_eV": -0.06, "rev-vdW-DF2_prefactor_over_the_top_at_300_°C_per_s": "5.9e+12", "log10_rate_constant_per_s": {"rev-vdW-DF2": [3.7, 5.3, 6.5], "r²SCAN+rVV10": [2.8, 4.6, 5.8], "optB88-vdW": [4.0, 5.6, 6.7], "RPBE": [2.4, 4.2, 5.5], "range": [1.6, 1.4, 1.2], "range_without_RPBE": [1.2, 1.0, 0.9]}}}, "in_rev-vdW-DF2": {"apart": {"SiHOCH(CH2N(CH3)2)(CH3)*": "N to 1 Si; Si to 2 Si", "SiOCH(CH2N(CH3)2)(CH3)*": "N to 1 Si; Si to 2 Ni and 2 Si", "H*": "H to 1 Si"}, "along_the_path": {"before": {"eV_against_the_top_on_the_structures_mesh": -0.42, "parting_Si20–H21_Å": 1.66, "bonded": "N to 1 Si; Si to 2 Ni and 1 Si; H to 1 Ni"}, "top": {"eV_against_the_top_on_the_structures_mesh": 0.0, "parting_Si20–H21_Å": 2.69, "bonded": "N to 1 Si; Si to 2 Ni and 1 Si; H to 1 Ni"}, "after": {"eV_against_the_top_on_the_structures_mesh": -0.08, "parting_Si20–H21_Å": 3.14, "bonded": "N to 1 Si; Si to 2 Ni and 1 Si; H to 2 Ni"}}, "at_the_top": {"bonds_to_the_slab_Å": {"N10–Si(s)": [2.21], "Si20–Ni(s)": [2.2, 2.22], "Si20–Si(s)": [2.37], "H21–Ni(s)": [1.52]}, "own_bonds_Å": {"C1–C5": 1.52, "C5–C7": 1.53, "C7–N10": 1.51, "N10–C11": 1.49, "N10–C15": 1.49, "C5–O19": 1.43, "O19–Si20": 1.69}, "bader_charge_e": 0.14, "bader_charges_e": {"C1": 0.02, "C5": 0.5, "C7": 0.27, "N10": -1.03, "C11": 0.27, "C15": 0.28, "O19": -1.33, "Si20": 1.14}, "work_function_eV": {"clean": 5.01, "with_it": 3.89}, "d_band_centre_of_the_bonded_atoms_when_clean_eV": -1.77, "largest_move_of_a_slab_atom_Å": 1.44, "wavenumbers_cm-1": "436i 60 74 97 116 129 173 195 203 231 234 272 300 312 334 345 364 427 455 462 497 529 700 803 870 889 915 966 987 1032 1074 1093 1121 1142 1167 1202 1254 1291 1334 1350 1365 1384 1398 1414 1417 1426 1433 1437 1440 1447 1730 2726 2901 2908 2924 2940 2979 2987 3003 3012 3016 3021 3069", "structure_Å": "C1 0.00 0.00 3.68; H2 0.99 0.39 3.40; H3 0.06 -1.10 3.69; H4 -0.24 0.36 4.70; C5 -1.04 0.48 2.69; H6 -0.75 0.10 1.68; C7 -2.40 -0.14 3.02; H8 -2.28 -1.23 2.86; H9 -2.62 0.02 4.09; N10 -3.65 0.26 2.28; C11 -4.07 1.62 2.72; H12 -3.39 2.39 2.33; H13 -4.07 1.67 3.82; H14 -5.09 1.81 2.35; C15 -4.71 -0.69 2.71; H16 -5.66 -0.41 2.24; H17 -4.81 -0.66 3.81; H18 -4.44 -1.71 2.39; O19 -1.05 1.91 2.66; Si20 -0.75 2.73 1.21; H21 -1.12 5.39 1.27; Si(s) -3.40 0.21 0.08; Si(s) 1.47 3.01 0.43; Ni(s) -2.08 1.93 -0.36; Ni(s) -1.69 4.47 0.20"}}, "notes_on_the_results": {"doubts": ["The top moves an atom of the slab by 1.44 Å, so it doesn't simply lie on the face as that was cut."]}, "run_times": ["a search for a fragment's poses with the learned potential PET-MAD (101 atoms): 825 s on 16 vCPUs (AMD EPYC).", "a search for a step's saddles with the learned potential PET-MAD (101 atoms): 942 s on 16 vCPUs (Intel Xeon).", "rev-vdW-DF2 search for a saddle and its ends in our DFT code, with the learned potential PET-MAD choosing the steps, 2 runs (101 atoms): 733 to 1,102 s each on 16 vCPUs (Intel Xeon).", "rev-vdW-DF2 relaxation of a slab in our DFT code (80 atoms): 40 s on 16 vCPUs (Intel Xeon).", "rev-vdW-DF2 single point on a slab in our DFT code, with a search for lower electronic states, 3 runs (80 to 101 atoms): 38 to 545 s each on 16 vCPUs (AMD EPYC, Intel Xeon).", "r²SCAN+rVV10 single point on a slab in our DFT code, with a search for lower electronic states, 2 runs (80 to 101 atoms): 443 to 477 s each on 16 vCPUs (Intel Xeon).", "optB88-vdW single point on a slab in our DFT code, with a search for lower electronic states, 2 runs (80 to 101 atoms): 35 to 109 s each on 16 vCPUs (AMD EPYC, Intel Xeon).", "RPBE single point on a slab in our DFT code, with a search for lower electronic states, 2 runs (80 to 101 atoms): 28 to 72 s each on 16 vCPUs (AMD EPYC, Intel Xeon).", "searches for saddles and their ends with a learned potential, and not DFT (101 atoms): 27 s on one shared H100.", "rev-vdW-DF2 force constants of an adsorbate by finite differences in our DFT code, 4 runs (101 atoms): 512 to 1,707 s each on 16 vCPUs (AMD EPYC, Intel Xeon)."]}